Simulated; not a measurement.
{"formula": "Pd4In3Ga", "space_group": "P4/mmm", "property": "electric field gradients and quadrupole couplings", "method": {"name": "r²SCAN", "program": "our DFT code", "known_error": "In our tests on 74 crystals, 83 quadrupole couplings of various elements lay typically 10% from the measured ones, and within 25% four times in five, though small ones can be far off."}, "notes": ["The gradients are for atoms at rest. Vzz is the tensor's principal value of largest size. A coupling is the size of eQVzz/h, for the isotope's tabulated quadrupole moment Q (Stone, IAEA, INDC(NDS)-0833, 2021). A site's number counts its element's sites in the structure's order.", "Spin–orbit coupling is left out, which can move the gradients at and beside In. In our tests it moved some heavy elements' by next to nothing, and Bi's in Bi₂Se₃ by over half."], "caution": "Some of these results are doubtful; see the notes after them.", "structure": {"cell": {"a": 3.174, "c": 13.274}, "sites": [["Pd", "2g", 0, 0, 0.1285], ["Pd", "2g", 0, 0, 0.3918], ["In", "1c", 0.5, 0.5, 0], ["In", "2h", 0.5, 0.5, 0.2584], ["Ga", "1d", 0.5, 0.5, 0.5]], "relaxed_in": "r²SCAN", "starting_structure": "a calculated one from the Alexandria database"}, "values": {"sites": {"Pd1": {"Vzz_1e21_V_per_m2": 2.49, "asymmetry": 0.0, "isotope": "105Pd", "quadrupole_coupling_size_MHz": 39.8, "highest_NQR_line_MHz": 11.9}, "Pd2": {"Vzz_1e21_V_per_m2": -1.32, "asymmetry": 0.0, "isotope": "105Pd", "quadrupole_coupling_size_MHz": 21.1, "highest_NQR_line_MHz": 6.32}, "In1": {"Vzz_1e21_V_per_m2": null}, "In2": {"Vzz_1e21_V_per_m2": -1.4, "asymmetry": 0.0, "isotope": "115In", "quadrupole_coupling_size_MHz": 26.2, "highest_NQR_line_MHz": 4.36}, "Ga": {"Vzz_1e21_V_per_m2": 0.79, "asymmetry": 0.0, "Vzz_axis": "along c", "isotope": "69Ga", "quadrupole_coupling_size_MHz": 3.25, "highest_NQR_line_MHz": 1.63}}}, "ground_state": {"method": "r²SCAN", "program": "our DFT code", "energy_above_hull_meV_per_atom": 37, "magnetic_order": "none"}, "notes_on_the_results": {"notes": ["In 10²¹ V/m², Vzz comes out as +0.24 (asymmetry 0.00) at In1. That isn't given as a value, since it changes much with the k-points.", "At Ga, a coarser mesh of k-points changes the gradient by 6%.", "By Löwdin's projections, Ga's p orbital along the axis of Vzz holds 0.73 electrons, and the two across it 0.74 each on average. These counts move charge from anions to cations, so they compare only between sites with like neighbours, and to about 0.03 electron. In our tests an imbalance of under 0.2 electron followed the gradient poorly.", "The gradient at Pd1 and Pd2 is what is left of large parts that cancel. In our repeats of gradients over 0.3 × 10²¹ V/m² that passed our other checks, our DFT code's and VASP's sizes differed by over a quarter at 3 of 36 sites of Pd and 12 of 55 of Pt.", "At Pd1, Pd2 and In2, a coarser mesh of k-points may change the gradient by up to a quarter, or by 0.04 × 10²¹ V/m² where it is small.", "The remaining notes are on the crystal's structure and ground state.", "Another structure of this formula, one from OQMD in space group R3, lies 17 meV per atom below the crystal."]}, "run_times": {"this_property": ["Our DFT code, r²SCAN single point with electric field gradients (8 atoms, 2,888 k-points): 30 s on 16 vCPUs (Intel Xeon).", "Our DFT code, r²SCAN single point with electric field gradients (8 atoms, 1,350 k-points): 40 s on 4 vCPUs (Intel Xeon).", "Our DFT code, r²SCAN single point (8 atoms, 676 k-points): 11 s on 4 vCPUs (AMD EPYC).", "Together these used 11 vCPU-minutes."]}}